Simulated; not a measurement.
{"formula": "Ru4PdGa5", "space_group": "P4/mmm", "property": "Bader charges", "method": {"name": "r²SCAN, with Bader's analysis of the density", "program": "our DFT code", "known_error": "In our tests on over 100 crystals, our DFT code's and VASP's mean charges of an element differed by 0.01 e in the median, and by about 0.3 e at most, in perchlorates, where our DFT code's match a calculation with all the electrons."}, "notes": ["A Bader charge is not an oxidation state: in a salt it's usually smaller, and in an alloy it also counts how the atoms share the space.", "Our own script averages the atoms' charges, and gives any maximum of the density on a bond between two like atoms of a non-metal or metalloid to those atoms.", "Electrons between the atoms, as in an electride, count as an atom's unless the density has a maximum there."], "caution": "The crystal's structure or ground state is in some doubt; see the notes after the results.", "structure": {"cell": {"a": 3.022, "c": 14.947}, "sites": [["Ru", "2g", 0, 0, 0.2001], ["Ru", "2g", 0, 0, 0.4007], ["Pd", "1a", 0, 0, 0], ["Ga", "1d", 0.5, 0.5, 0.5], ["Ga", "2h", 0.5, 0.5, 0.1083], ["Ga", "2h", 0.5, 0.5, 0.3022]], "relaxed_in": "r²SCAN", "starting_structure": "a calculated one from the Alexandria database"}, "values": {"mean_charges_e": {"Ru": -0.59, "Pd": -0.53, "Ga": 0.58}, "mean_basin_volumes_Å3": {"Ru": 16.2, "Pd": 16.7, "Ga": 11.0}}, "ground_state": {"method": "r²SCAN", "program": "our DFT code", "energy_above_hull_meV_per_atom": 23, "magnetic_order": "ferromagnetic", "kind_of_order_is_decided_in_this_method": false}, "notes_on_the_results": {"notes": ["The remaining notes are on the crystal's structure and ground state.", "The magnetic order is undecided, since the lowest states are too close to rank with confidence. DFT often gives a metal weak moments that the real one lacks, so this one's may not be real."]}, "run_times": {"this_property": ["Our DFT code, r²SCAN single point with Bader charges (10 atoms, 676 k-points, spin-polarised): 30 s on 16 vCPUs (AMD EPYC)."]}}